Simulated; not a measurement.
{"formula": "Rb2B2P2O9", "space_group": "P-1", "property": "refractive index and optical absorption", "method": {"name": "r²SCAN by independent particles, moved to HSE06's gap, without excitons, local fields, phonons or spin–orbit coupling", "program": "dft", "known_error": "In our tests on 54 crystals with direct gaps over 1.2 eV, it missed the refractive index measured below the gap by 3% on average, while Abbe numbers were about a quarter too high, and absorption near the edge was often only half the measured."}, "notes": ["The onsets share the error of HSE06's gap. In our tests on 19 crystals other than halides to which it gave over 6 eV, HSE06 missed the measured gap, mostly an edge of absorption, by 0.65 eV on average, and was usually too narrow.", "The remaining notes are on the crystal's structure and ground state.", "The gap in r²SCAN is typically 20 to 30% too narrow, by our tests."], "values": {"refractive_index_at_long_wavelengths": 1.58, "electronic_permittivity": 2.48, "refractive_index_at_589_nm": 1.59, "refractive_index_at_589_nm_by_polarisation": {"at 16° from a": 1.57, "nearly perpendicular to the ab plane": 1.59, "at 34° from b": 1.59}, "birefringence_at_long_wavelengths": 0.018, "birefringence_at_589_nm": 0.019, "abbe_number": 91, "onset_of_direct_absorption_at_1_per_μm_eV": 8.37, "onset_above_band_gap_eV": 0.83, "onset_of_direct_absorption_at_10_per_μm_eV": 9.46, "direct_absorption_at_589_nm_per_μm": 0, "efficiency_of_an_ideal_solar_cell_0.5_μm_thick_by_direct_absorption_percent": 0.0}, "structure": {"cell": {"a": 4.49, "b": 6.31, "c": 7.71, "alpha": 94.3, "beta": 106.47, "gamma": 108.59}, "sites": [["Rb", "2i", 0.2251, 0.7901, 0.6513], ["B", "2i", 0.1535, 0.22, 0.9769], ["P", "2i", 0.3728, 0.6463, 0.2036], ["O", "1a", 0, 0, 0], ["O", "2i", 0.0513, 0.7043, 0.1755], ["O", "2i", 0.259, 0.3821, 0.1549], ["O", "2i", 0.4123, 0.272, 0.6006], ["O", "2i", 0.4688, 0.2405, 0.9364]], "relaxed_in": "r²SCAN", "starting_structure": "a guess, made by putting other elements into another crystal's structure, and relaxing or resizing it with learned potentials"}, "ground_state": {"method": "r²SCAN", "program": "dft", "energy_above_hull_meV_per_atom": 0, "magnetic_order": "none"}, "notes_on_the_results": {"notes": ["Every transition is moved up by 1.09 eV, which makes the least direct gap 7.72 eV, as in HSE06. The band gap in HSE06 is 7.55 eV, and without phonons nothing is absorbed between the two.", "The transition across r²SCAN's least direct gap, at Γ, is weak: its Kane energy 2|p|²/m is 0.21 eV, as a mean over polarisations. The first transition at that point whose mean Kane energy is 1 eV or more lies 1.34 eV higher.", "Direct absorption that is under 1 per μm, but can still matter in a thick piece, begins at the least direct gap of 7.72 eV.", "Some polarisation reaches 1 per μm at 8.18 eV, and at 8.77 eV all of them do, a spread of 0.59 eV. The first polarisation lies at 6° from b and the last at 45° from c, 70° apart.", "Up to 15 eV, the mean ε₂, smoothed by 0.1 eV, has a peak of 3.0 at 12.1 eV."]}, "run_times": {"this_property": ["HSE06 single point with band energies (15 atoms, 30 k-points, bands at 7 k-points): 25 s on 16 vCPUs (Intel Xeon).", "r²SCAN single point with independent-particle optics (15 atoms, 100 k-points, 50-point k-mesh for the optics, 94 bands, k·p interpolation between the k-points): 50 s on 4 vCPUs (Intel Xeon).", "r²SCAN single point with independent-particle optics (15 atoms, 100 k-points, 1 k-point for the optics, 33 empty bands): 27 s on 4 vCPUs (Intel Xeon).", "Together these used 12 vCPU-minutes."]}}